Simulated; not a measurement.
{"molecule": "Mo(NtBu)F2", "what": "The cross section and rate for the ionisation of (tert-butylimido)difluoromolybdenum by electrons, with its polarisability, in the gas", "formula": "C4H9F2MoN", "ligands": {"NtBu": "tert-butylimido"}, "about": "Each species is calculated as one molecule in vacuum, in its lowest form found. Molecules are chosen to fill series, and some have never been made.", "series": ["The ions of M(NtBu)F2, in the gas", "The ions of MoF2X (X doubly bound), in the gas", "The ions of Mo(NtBu)X2, in the gas", "The ions of Mo(NtBu)ₙF2, in the gas", "The ions of Mo(NtBu)Fₙ, in the gas"], "method": {"structure": "The lowest form found of the neutral, a triplet, from starts that the learned potential OrbMol-v2 proposed. It was relaxed in ωB97X-D3(BJ), in PySCF.", "cross_section": "The binary-encounter-Bethe (BEB) model of Kim and Rudd (Phys. Rev. A 50, 3954), a formula with no fitted constant, on the binding and kinetic energies of Hartree–Fock orbitals from PySCF 2.15.1. Those are in def2-TZVP. The level with the largest share (99%) of the orbital that ωB97X-D3(BJ)'s ion lacks is moved to ωB97M-V's vertical ionisation energy, as is any that lies above that, and the others keep Hartree–Fock's energies, which are often too deep. The rates depend strongly on those levels, so they're rougher than the peak. It's the total over all the ions that a collision gives, but leaves out excitation followed by autoionisation. Orbitals of like energies are listed together. Atoms beyond Ne have that basis uncontracted, and SBKJC core potentials, after Huo and Kim (Chem. Phys. Lett. 319, 576). Ionisation from those cores is left out.", "on_G₀W₀'s_levels": "The same sum, on ωB97X-D3(BJ)'s orbitals in that basis, with their binding energies from PySCF's G₀W₀ (density-fitted, by analytic continuation), and with no level moved. Each estimates a band of the photoelectron spectrum, without spin–orbit coupling, though beyond about 20 eV a real band often breaks up into satellites. Levels that DFT puts deeper than 40 eV only keep DFT's energies, and are marked so. A level's make-up is Löwdin's, in the free atoms' orbitals. Each spin has levels of its own, which only roughly stand for the ion's multiplets.", "dipole_and_polarisability": "ωB97M-V without its VV10 term, in PySCF, with all electrons in x2c-TZVPPall and diffuse functions. The polarisability is the electronic part alone, from the dipole in small static fields."}, "checks_against_measurements": ["On 1 measured peak cross section of a transition metal's compound, BEB on Hartree–Fock's levels is off by 0.30 Å² (2.0%), but that is too few to judge. BEB on G₀W₀'s levels is off by 9.7%.", "The rates, and the cross sections away from the peak, aren't checked.", "On 23 measured first photoelectron bands of transition metals' compounds (mostly closed shells), G₀W₀ is off by a mean of 0.25 eV (2.6%) and at most 0.7 eV, which passes the limit of 5% that was set beforehand. Their deeper levels aren't checked.", "On 16 measured polarisabilities (of hydrides, halides, three metallocenes and OsO4), ωB97M-V is off by a mean of 0.31 Å³ (3.6%), which passes the limit of 6% that was set beforehand, as do its trends. It had no case like this one, so this counts as unchecked."], "doubts": ["Some of these results are doubtful; see the notes after them."], "vertical_ionisation_energy_eV": {"ωB97M-V": 8.43, "PBE0-D3(BJ)": 8.38, "r²SCAN-D4": 8.12, "B2GP-PLYP-D3(BJ)": 8.37}, "Hartree–Fock_orbitals_[binding_eV,kinetic_eV,electrons]": [[10.6, 44.8, 1], [11.0, 47.5, 1], [11.2, 70.9, 1, "moved to the ionisation energy"], [12.0, 47.6, 2], [12.6, 42.2, 1], [13.7, 34.0, 2], [14.0, 35.1, 1], [14.3, 34.6, 1], [14.4, 43.4, 2], [14.5, 28.5, 2], [15.4, 27.6, 2], [15.5, 29.9, 1], [15.7, 33.0, 1], [16.0, 79.5, 4], [16.2, 72.5, 2], [16.7, 71.9, 1], [16.9, 56.2, 1], [17.0, 35.3, 2], [17.3, 77.1, 3], [17.5, 30.3, 1], [17.6, 48.8, 1], [17.6, 65.6, 1], [17.9, 37.2, 2], [20.8, 44.1, 2], [26.0, 34.8, 4], [26.7, 48.4, 1], [28.1, 47.1, 1], [31.8, 41.0, 1], [33.0, 48.0, 1], [40.7, 105.9, 4], [48.3, 51.6, 1], [50.4, 51.4, 1], [51.5, 49.3, 1], [54.7, 49.8, 3], [81.7, 33.1, 1], [85.4, 32.6, 1], [306.2, 435.9, 8], [424.3, 601.9, 2], [713.8, 1013.4, 4]], "BEB_cross_section_Å²": {"10 eV": 0.0895, "12 eV": 0.312, "15 eV": 1.18, "20 eV": 4.39, "30 eV": 10.0, "50 eV": 15.3, "70 eV": 17.0, "100 eV": 17.2, "200 eV": 14.5, "500 eV": 8.89, "1000 eV": 5.5}, "its_peak": {"eV": 88, "Å²": 17.3}, "BEB_rate_coefficient_for_Maxwellian_electrons_m³_per_s": {"kT = 2 eV": {"value": 2.3e-16, "with_the_methods'_highest_and_lowest_ionisation_energies": [2.3e-16, 2.5e-16]}, "kT = 3 eV": {"value": 2.1e-15, "with_the_methods'_highest_and_lowest_ionisation_energies": [2.1e-15, 2.2e-15]}, "kT = 5 eV": {"value": 1.6e-14, "with_the_methods'_highest_and_lowest_ionisation_energies": [1.6e-14, 1.6e-14]}, "kT = 10 eV": {"value": 9.7e-14, "with_the_methods'_highest_and_lowest_ionisation_energies": [9.7e-14, 9.8e-14]}}, "on_G₀W₀'s_levels": {"G₀W₀_levels_[binding_eV,kinetic_eV,electrons,make-up]": [[8.5, 70.6, 1, "76% Mo 4d, 21% F 2p"], [9.0, 43.8, 1, "68% Mo 4d, 20% Mo 5s"], [10.4, 51.7, 2, "52% N 2p"], [11.0, 46.2, 2, "38% N 2p, 26% Mo 4d"], [12.9, 35.3, 4, "59% C 2p, 27% H 1s"], [13.1, 53.2, 2, "32% C 2p, 24% F 2p"], [13.6, 29.2, 2, "57% C 2p, 41% H 1s"], [13.9, 75.1, 1, "85% F 2p"], [13.9, 82.0, 3, "95% F 2p"], [14.3, 63.8, 2, "62% F 2p"], [14.4, 30.9, 2, "54% C 2p, 32% H 1s"], [14.4, 37.5, 1, "49% C 2p, 28% H 1s"], [14.4, 53.0, 2, "44% F 2p, 29% C 2p"], [14.7, 74.2, 1, "79% F 2p, 21% Mo 4d"], [15.2, 67.5, 2, "62% F 2p"], [15.2, 77.2, 2, "80% F 2p"], [15.8, 28.4, 2, "64% C 2p, 22% H 1s"], [15.8, 33.3, 1, "54% C 2p"], [15.8, 36.9, 1, "49% C 2p"], [16.3, 36.3, 2, "49% C 2p"], [18.4, 45.0, 2, "24% C 2p, 20% C 2s"], [22.9, 35.7, 4, "47% C 2s, 32% H 1s"], [23.6, 48.9, 2, "32% N 2s, 26% C 2s"], [27.4, 44.0, 2, "44% C 2s, 25% N 2s"], [34.9, 107.6, 4, "92% F 2s"], [45.0, 51.1, 1, "99% Mo 4p", "DFT's"], [46.0, 50.4, 1, "95% Mo 4p", "DFT's"], [47.5, 49.8, 4, "96% Mo 4p", "DFT's"], [73.9, 33.1, 2, "97% Mo 4s", "DFT's"], [280.1, 435.5, 8, "99% C 1s", "DFT's"], [392.8, 601.3, 2, "100% N 1s", "DFT's"], [672.7, 1012.9, 4, "100% F 1s", "DFT's"]], "BEB_cross_section_Å²": {"10 eV": 0.151, "12 eV": 0.637, "15 eV": 2.14, "20 eV": 6.47, "30 eV": 12.9, "50 eV": 18.6, "70 eV": 20.2, "100 eV": 20.2, "200 eV": 16.7, "500 eV": 10.2, "1000 eV": 6.25}, "its_peak": {"eV": 83, "Å²": 20.4}, "BEB_rate_coefficient_for_Maxwellian_electrons_m³_per_s": {"kT = 2 eV": 4e-16, "kT = 3 eV": 3.3e-15, "kT = 5 eV": 2.3e-14, "kT = 10 eV": 1.3e-13}, "agreement": "Its first level, at 8.53 eV, is 1% above ωB97M-V's vertical ionisation energy. Its peak is 18% above that on Hartree–Fock's levels, and its rate at kT = 3 eV is 60% above theirs."}, "in_ωB97M-V": {"dipole_moment_D": 3.59, "mean_polarisability_Å³": 14.6}, "atoms_in_ωB97X-D3(BJ)_Å": "Mo 0.000 0.000 0.000; C 3.070 0.887 -2.245; C 2.105 -0.304 -2.315; C 2.852 -1.628 -2.116; C 1.337 -0.304 -3.643; N 1.132 -0.152 -1.251; H 3.588 0.907 -1.274; H 3.827 0.809 -3.041; H 2.524 1.834 -2.369; H 2.148 -2.474 -2.137; H 3.371 -1.635 -1.145; H 3.598 -1.773 -2.912; H 0.785 0.640 -3.771; H 0.618 -1.136 -3.674; H 2.038 -0.418 -4.484; F -0.888 1.657 0.251; F -0.352 -1.495 1.114", "notes_on_the_results": {"doubts": ["In the reference determinant of B2GP-PLYP-D3(BJ), Mo(NtBu)F2⁺ at the neutral's structure is a mixture of spins (⟨S²⟩ is 0.97, against 0.75 for a pure doublet), which makes B2GP-PLYP-D3(BJ) less sure."]}, "run_times": ["ωB97X-D3(BJ) relaxations of a neutral species, with its vibrations, and its single points in four functionals and with spin–orbit coupling, and its ions at that structure, its Hartree–Fock orbitals and its dipole in small fields, in PySCF (17 atoms): 1,883 s on 8 vCPUs (AMD EPYC).", "ωB97X-D3(BJ) single points of a neutral and its cation, with the neutral's Hartree–Fock orbitals and G0W0 levels, in PySCF (17 atoms): 297 s on 8 vCPUs (AMD EPYC)."]}